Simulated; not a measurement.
{"formula": "In2SnTe4", "space_group": "I-4", "property": "electric field gradients and quadrupole couplings", "method": {"name": "r²SCAN+rVV10", "program": "dft", "known_error": "In our tests on 74 crystals, 83 quadrupole couplings of various elements lay typically 10% from the measured ones, and within 25% four times in five, though small ones can be far off."}, "notes": ["The gradients are for atoms at rest. Vzz is the tensor's principal value of largest size. A coupling is the size of eQVzz/h, for the isotope's tabulated quadrupole moment Q (Stone, IAEA, INDC(NDS)-0833, 2021). A site's number counts its element's sites in the structure's order.", "Spin–orbit coupling is left out, which can move the gradients at and beside In, Sn and Te. In our tests it moved some heavy elements' by next to nothing, and Bi's in Bi₂Se₃ by over half."], "caution": "Some of these results are doubtful; see the notes after them.", "values": {"sites": {"In1": {"Vzz_1e21_V_per_m2": 3.52, "asymmetry": 0.0, "Vzz_axis": "along c", "isotope": "115In", "quadrupole_coupling_size_MHz": 65.7, "highest_NQR_line_MHz": 11.0}, "In2": {"Vzz_1e21_V_per_m2": 15.1, "asymmetry": 0.0, "Vzz_axis": "along c", "isotope": "115In", "quadrupole_coupling_size_MHz": 282, "highest_NQR_line_MHz": 47.0}, "Sn": {"Vzz_1e21_V_per_m2": 7.09, "asymmetry": 0.0}, "Te": {"Vzz_1e21_V_per_m2": -20.9, "asymmetry": 0.8}}}, "structure": {"cell": {"a": 7.308, "c": 9.256}, "sites": [["In", "2a", 0, 0, 0], ["In", "2c", 0, 0.5, 0.25], ["Sn", "2b", 0, 0, 0.5], ["Te", "8g", 0.2224, 0.2401, 0.8422]], "relaxed_in": "r²SCAN+rVV10", "starting_structure": "a calculated one from the Open Quantum Materials Database"}, "ground_state": {"method": "r²SCAN+rVV10", "program": "dft", "energy_above_hull_meV_per_atom": 94, "magnetic_order": "none"}, "notes_on_the_results": {"notes": ["By Löwdin's projections, In1's p orbital along the axis of Vzz holds 0.58 electrons, and the two across it 0.60 each on average; In2's p orbital along the axis of Vzz holds 0.50 electrons, and the two across it 0.62 each on average. These counts move charge from anions to cations, so they compare only between sites with like neighbours, and to about 0.03 electron. In our tests an imbalance of under 0.2 electron followed the gradient poorly.", "Where the asymmetry is near 1, Vzz's sign and axis say little.", "The remaining notes are on the crystal's structure and ground state.", "The crystal's relaxation moved far from the starting structure.", "In r²SCAN+rVV10, a gap as narrow as this crystal's is often half the real one, or less."]}, "run_times": {"this_property": ["r²SCAN+rVV10 single point with electric field gradients (7 atoms, 144 k-points): 24 s on 4 vCPUs (AMD EPYC).", "r²SCAN+rVV10 single point (7 atoms, 144 k-points): 33 s on 4 vCPUs (AMD EPYC).", "Together these used 3.8 vCPU-minutes."]}}